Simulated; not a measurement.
{"stack_from_the_bottom_up": "Ru(0001) | 4 atomic planes of TiC(001) | Ru(0001)", "subject": "The electrical resistance and the adhesion of a thin crystalline layer between two conductors, as at the floor of a via in a chip's wiring.", "series": ["Conductors on both sides of 4 atomic planes of TiC(001) (what changes is the conductor, and with it the match of the lattices)", "Liners between two crystals of Ru(0001) (what changes is the liner, which is one sheet, a film of about 1 nm, or a few such films)"], "method": {"structure": "Plane-wave PAW r²SCAN in our DFT code, at 0 K, with a smooth cutoff centred on 450 eV and no spin–orbit coupling. The slab has 230 atoms and 95 Å², with vacuum beyond it and a dipole correction. Its crystals share one plane lattice, at which each bulk was relaxed along the normal. Each lead's outer planes keep that bulk's spacing, and the upper ones move as one block. The rest was relaxed with 10 k-points in the plane and 0.2 eV of Gaussian smearing, without spin.", "search": "The learned potentials PET-MAD-XS and PET-MAD proposed forms, in 360 relaxations and short anneals. Those varied each crystal's translation and twin, and the number of each lead's atoms at its face (by whole formula units), which come from or go to its bulk. 2 of 2 independent searches ended within 0.01 J/m² of PET-MAD's lowest. r²SCAN relaxed 5 forms, and the lowest that kept both leads' crystals whole is given. The faces, their terminations and orientation, and the repeat were chosen, and not searched. The interfaces were kept sharp, so mixing and reaction weren't tried.", "resistance": "Landauer transmission at zero bias between two semi-infinite perfect crystals, from plane-wave PAW DFT in our DFT code, in r²SCAN, PBEsol and LAK (the meta-GGA of Lebeda, Aschebrock and Kümmel), all on one structure. The junction's potential comes from a slab of 395 atoms, with about 15 Å or more of each crystal, k-points that span 38 Å or more, a Gaussian smearing of 0.1 eV and no search for lower electronic states. Each crystal's potential comes from a bulk run of its own. The plane waves fade out smoothly around 450 eV in r²SCAN, 390 eV in PBEsol and 570 eV in LAK. The conductance per area, G, is averaged over the electrons' energies at 300 K, with the atoms at rest, and is summed over 52 inequivalent k-points in r²SCAN, on a fixed mesh of 10×10. With G₁ and G₂ the perfect crystals' ballistic conductances, the specific resistance is 1/G − (1/G₁ + 1/G₂)/2, a formula that takes the arriving electrons' directions to be randomised. 1 fΩ m² is 10⁻¹⁵ Ω m².", "adhesion": "The work of adhesion parts two materials. A bare lead is left with a perfect, pure face, for which any atoms come from or go to its bulk, and a film stays on its other side. The stack has the same layers from both ends, so only its upper side was parted. Each half keeps the stack's plane lattice, and was shaken and relaxed by r²SCAN, with no search for reconstructions. The energies are single points with 20 k-points and 0.15 eV of smearing, extrapolated to none, each with a search for lower electronic states, which tries other magnetic orders in r²SCAN only. PBEsol and RPBE use r²SCAN's structures, scaled evenly to their own mean volume of the two leads."}, "checks_and_errors": {"resistance": "This method missed its lab check. On sharp joins of 27 pairs of elemental metals, the main method differed from the resistances measured in cold, mostly sputtered multilayers by a factor of 1.8 on average, with 16 too high, and several off by over threefold. A magnet counted by a quarter of the sum of its two spins' resistances. Without the 4 pairs that mix most in those samples the mean factor was 1.6. Where two pairs' measurements differ by over 75%, it ordered them rightly 83% of the time. Through a layer of h-BN it was many orders of magnitude under the one measurement, whose transferred sheet may not have been in clean contact. We found no usable measurement for a conducting liner, a residue or a compound's join. As a second code, SIESTA with TBtrans repeated 88 of our smaller junctions in PBEsol, on the same structures and by the same formula. Of those, 53 had a liner or residue, and 81 were drawn at random. It gave no result on 2 more. It hadn't finished 2 more. Our DFT code's whole resistance differed from SIESTA's by a median 1.9%, and by at most 17%.", "adhesion": "Works of adhesion missed our lab check, on 12 similar pairs, nearly all with Cu. Clean cells at 0 K differed from the measurements, most of which were made hot, by 99% of their size on average (10 too high).", "our_tests_of_these_stacks": "In 12 stacks, longer leads with refined k-points moved the resistance by under 4%, but by 9% through graphene. In eight, denser k-points moved the work by under 1%. Relaxing 4 Å more of each lead moved the work by up to 3%, and the resistance by up to 4% in six joins and by 5, 9 and 21% through three crystalline films. In 11 such stacks drawn at random, a search of twice the effort from another seed found a form over 0.01 J/m² lower once, by 0.08 J/m². The match matters more: Mo(001) | TiN(001) | Mo(001) had about three times the resistance and twice the adhesion with Mo[100] along TiN[110], atom for atom, as with their cube axes aligned, at 8:9 cells.", "limits": "The film has no vacancies or grain boundaries, and its atoms are at rest, so it lacks a real film's own resistivity, and its resistance needn't rise with its thickness. A real liner is often amorphous, off its formula or oxidised. A small repeat has no widely spaced misfit dislocations, and fixes the crystals' orientation and strain."}, "layers_in_r²SCAN": {"lower Ru": {"crystal": "hcp", "surface_cells": 15, "principal_strains_in_the_plane_percent": [0.4, -0.9], "strain_along_the_normal_percent": 0.1}, "TiC": {"crystal": "rock salt", "surface_cells": 10, "principal_strains_in_the_plane_percent": [1.8, -0.8], "height_from_its_lowest_atom_to_its_highest_A": 7.77, "mean_and_largest_distance_of_an_atom_from_its_crystal's_site_A": [0.11, 0.65], "least_angle_between_its_closest_rows_of_metal_atoms_and_those_of_the_crystal_below_deg": 4}, "upper Ru": {"crystal": "hcp", "surface_cells": 15, "principal_strains_in_the_plane_percent": [0.4, -0.9], "strain_along_the_normal_percent": 0.1, "least_angle_between_its_closest_rows_of_metal_atoms_and_those_of_the_crystal_below_deg": 4}, "atoms_added_to_the_lower_and_the_upper_lead's_perfect_face": [0, 0]}, "resistance": {"by_method": {"r²SCAN": {"specific_resistance_fOhm_m2": 2.65, "conductance_per_fOhm_m2": 0.3084, "perfect_crystal's_ballistic_conductance_per_fOhm_m2": 1.69, "percent_of_channels_reflected": 81.7, "change_in_the_resistance_on_every_other_k_point_percent": 0.6}, "PBEsol": {"specific_resistance_fOhm_m2": 2.6, "conductance_per_fOhm_m2": 0.3134, "perfect_crystal's_ballistic_conductance_per_fOhm_m2": 1.68, "percent_of_channels_reflected": 81.4, "change_in_the_resistance_on_every_other_k_point_percent": 0.0}, "LAK": {"specific_resistance_fOhm_m2": 2.67, "conductance_per_fOhm_m2": 0.3064, "perfect_crystal's_ballistic_conductance_per_fOhm_m2": 1.69, "percent_of_channels_reflected": 81.9, "change_in_the_resistance_on_every_other_k_point_percent": 0.8}}, "range_across_methods_as_percent_of_their_mean": 2.9, "what_it_adds_to_a_via_of_10_by_10_nm_in_r²SCAN_ohm": 26.5}, "adhesion": {"TiC | upper Ru": {"work_of_adhesion_J_m2": {"r²SCAN": 3.2, "PBEsol": 3.65, "RPBE": 2.61}, "work_functions_of_the_parted_faces_in_r²SCAN_eV": {"lower half": 4.52, "upper half": 4.97}}}, "with_copper_for_comparison": {"Cu(111) | 4 atomic planes of TiC(001) | Cu(111)": {"specific_resistance_fOhm_m2": {"r²SCAN": 8.37, "PBEsol": 7.67, "LAK": 8.62}, "work_of_adhesion_J_m2": {"r²SCAN": 1.99, "PBEsol": 2.17, "RPBE": 1.5}}}, "bonds_and_charges_in_r²SCAN": {"lower Ru | TiC": {"spacing_of_the_two_first_layers_A": 2.09, "their_ranges_of_heights_A": [0.3, 0.79], "pairs_of_the_two_materials": {"Ru-C": {"shortest_A": 2.05, "within_2.65_A": {"per_nm2": 19.0, "mean_A": 2.22}}, "Ru-Ti": {"shortest_A": 2.46, "within_3.48_A": {"per_nm2": 40.2, "mean_A": 2.92}}}, "atoms_at_the_interface": {"lower Ru": {"Ru": {"atoms": 15, "mean_bader_charge_e": 0.02}}, "TiC": {"Ti": {"atoms": 10, "mean_bader_charge_e": 1.68}, "C": {"atoms": 10, "mean_bader_charge_e": -1.59}}}}, "TiC | upper Ru": {"spacing_of_the_two_first_layers_A": 2.09, "their_ranges_of_heights_A": [0.79, 0.3], "pairs_of_the_two_materials": {"C-Ru": {"shortest_A": 2.05, "within_2.65_A": {"per_nm2": 19.0, "mean_A": 2.22}}, "Ti-Ru": {"shortest_A": 2.46, "within_3.48_A": {"per_nm2": 40.2, "mean_A": 2.92}}}, "atoms_at_the_interface": {"TiC": {"Ti": {"atoms": 10, "mean_bader_charge_e": 1.68}, "C": {"atoms": 10, "mean_bader_charge_e": -1.59}}, "upper Ru": {"Ru": {"atoms": 15, "mean_bader_charge_e": 0.02}}}}, "the leads' deeper relaxed planes": {"lower Ru": {"Ru": {"atoms": 30, "mean_bader_charge_e": 0.0}}, "upper Ru": {"Ru": {"atoms": 30, "mean_bader_charge_e": 0.0}}}, "net_bader_charge_e_per_nm2": {"lower Ru": 0.3, "TiC": -0.7, "upper Ru": 0.3}}, "structure": {"about": "The relaxed slab. Its first 30 atoms and its next 30 are perfect crystal, which the lower and the upper lead continue.", "cell_A": [[9.7257, 0.0, 0.0], [0.25, 9.7209, 0.0], [0.0, 0.0, 41.0]], "atoms_A": [["Ru", -0.002, -0.002, 8.634], ["Ru", 0.713, 2.591, 8.634], ["Ru", 1.428, 5.183, 8.634], ["Ru", 2.143, 7.775, 8.634], ["Ru", 2.608, 0.646, 8.634], ["Ru", 3.324, 3.239, 8.634], ["Ru", 4.039, 5.831, 8.634], ["Ru", 4.754, 8.423, 8.634], ["Ru", 5.219, 1.294, 8.634], ["Ru", 5.934, 3.887, 8.634], ["Ru", 6.649, 6.479, 8.634], ["Ru", 7.364, 9.071, 8.634], ["Ru", 7.829, 1.943, 8.634], ["Ru", 8.544, 4.535, 8.634], ["Ru", 9.259, 7.127, 8.634], ["Ru", 0.645, 8.21, 6.5], ["Ru", 1.11, 1.082, 6.5], ["Ru", 1.825, 3.674, 6.5], ["Ru", 2.54, 6.266, 6.5], ["Ru", 3.255, 8.858, 6.5], ["Ru", 3.72, 1.73, 6.5], ["Ru", 4.435, 4.322, 6.5], ["Ru", 5.15, 6.914, 6.5], ["Ru", 5.865, 9.507, 6.5], ["Ru", 6.33, 2.378, 6.5], ["Ru", 7.046, 4.97, 6.5], ["Ru", 7.761, 7.562, 6.5], ["Ru", 8.226, 0.434, 6.5], ["Ru", 8.941, 3.026, 6.5], ["Ru", 9.656, 5.618, 6.5], ["Ru", 1.581, 8.109, 32.224], ["Ru", 2.046, 0.98, 32.224], ["Ru", 2.761, 3.573, 32.224], ["Ru", 3.476, 6.165, 32.224], ["Ru", 4.191, 8.757, 32.224], ["Ru", 4.656, 1.629, 32.224], ["Ru", 5.371, 4.221, 32.224], ["Ru", 6.086, 6.813, 32.224], ["Ru", 6.801, 9.405, 32.224], ["Ru", 7.266, 2.277, 32.224], ["Ru", 7.981, 4.869, 32.224], ["Ru", 8.696, 7.461, 32.224], ["Ru", 9.161, 0.332, 32.224], ["Ru", 0.151, 2.925, 32.224], ["Ru", 0.866, 5.517, 32.224], ["Ru", 1.184, 9.618, 34.358], ["Ru", 1.649, 2.489, 34.358], ["Ru", 2.364, 5.082, 34.358], ["Ru", 3.079, 7.674, 34.358], ["Ru", 3.544, 0.545, 34.358], ["Ru", 4.259, 3.137, 34.358], ["Ru", 4.974, 5.73, 34.358], ["Ru", 5.689, 8.322, 34.358], ["Ru", 6.154, 1.193, 34.358], ["Ru", 6.869, 3.785, 34.358], ["Ru", 7.584, 6.378, 34.358], ["Ru", 8.3, 8.97, 34.358], ["Ru", 8.765, 1.841, 34.358], ["Ru", 9.48, 4.434, 34.358], ["Ru", 0.469, 7.026, 34.358], ["Ru", 0.688, 8.075, 14.986], ["Ru", 1.081, 1.01, 15.08], ["Ru", 1.887, 3.785, 15.113], ["Ru", 2.528, 6.359, 14.92], ["Ru", 3.209, 8.922, 14.896], ["Ru", 3.609, 1.782, 15.062], ["Ru", 4.41, 4.338, 14.97], ["Ru", 5.099, 6.866, 15.068], ["Ru", 5.835, 9.451, 15.164], ["Ru", 6.368, 2.393, 15.198], ["Ru", 7.124, 5.038, 15.132], ["Ru", 7.828, 7.618, 15.029], ["Ru", 8.283, 0.436, 14.973], ["Ru", 9.019, 2.945, 14.964], ["Ru", 9.731, 5.489, 14.913], ["Ru", 0.25, 9.701, 12.847], ["Ru", 0.746, 2.588, 12.848], ["Ru", 1.452, 5.186, 12.831], ["Ru", 2.135, 7.805, 12.828], ["Ru", 2.597, 0.682, 12.842], ["Ru", 3.331, 3.248, 12.87], ["Ru", 4.057, 5.841, 12.894], ["Ru", 4.775, 8.432, 12.933], ["Ru", 5.205, 1.305, 13.002], ["Ru", 5.956, 3.888, 12.955], ["Ru", 6.657, 6.481, 12.957], ["Ru", 7.35, 9.073, 12.954], ["Ru", 7.818, 1.936, 12.956], ["Ru", 8.532, 4.515, 12.914], ["Ru", 9.256, 7.108, 12.866], ["Ru", 0.637, 8.206, 10.737], ["Ru", 1.104, 1.083, 10.747], ["Ru", 1.831, 3.676, 10.748], ["Ru", 2.552, 6.272, 10.743], ["Ru", 3.27, 8.866, 10.746], ["Ru", 3.735, 1.736, 10.748], ["Ru", 4.449, 4.329, 10.761], ["Ru", 5.161, 6.925, 10.78], ["Ru", 5.865, 9.52, 10.777], ["Ru", 6.327, 2.376, 10.786], ["Ru", 7.038, 4.971, 10.782], ["Ru", 7.75, 7.563, 10.77], ["Ru", 8.211, 0.435, 10.767], ["Ru", 8.931, 3.022, 10.766], ["Ru", 9.645, 5.607, 10.749], ["Ti", 6.55, 7.289, 17.331], ["Ti", 3.725, 8.215, 17.257], ["Ti", 0.703, 9.214, 17.238], ["Ti", 7.306, 0.471, 17.327], ["Ti", 4.558, 1.431, 17.309], ["Ti", 1.512, 2.429, 17.213], ["Ti", 8.314, 3.441, 17.301], ["Ti", 5.533, 4.398, 17.3], ["Ti", 2.613, 5.364, 17.236], ["Ti", 9.384, 6.357, 17.272], ["C", 5.655, 9.268, 17.237], ["C", 2.548, 0.511, 16.541], ["C", 9.296, 1.46, 16.754], ["C", 6.409, 2.426, 17.25], ["C", 3.486, 3.382, 16.616], ["C", 0.607, 4.39, 16.876], ["C", 7.42, 5.318, 17.212], ["C", 4.619, 6.361, 17.154], ["C", 1.677, 7.295, 16.943], ["C", 8.479, 8.247, 17.104], ["Ti", 5.62, 9.224, 19.391], ["Ti", 2.482, 0.486, 19.414], ["Ti", 9.316, 1.457, 19.391], ["Ti", 6.424, 2.43, 19.38], ["Ti", 3.516, 3.395, 19.4], ["Ti", 0.635, 4.378, 19.346], ["Ti", 7.469, 5.36, 19.377], ["Ti", 4.569, 6.316, 19.358], ["Ti", 1.684, 7.302, 19.343], ["Ti", 8.512, 8.266, 19.38], ["C", 4.437, 1.461, 19.385], ["C", 1.558, 2.423, 19.285], ["C", 8.398, 3.401, 19.374], ["C", 5.48, 4.375, 19.388], ["C", 2.598, 5.338, 19.304], ["C", 9.441, 6.32, 19.344], ["C", 6.548, 7.292, 19.41], ["C", 3.642, 8.27, 19.338], ["C", 0.767, 9.247, 19.308], ["C", 7.355, 0.488, 19.4], ["Ti", 4.461, 1.467, 21.456], ["Ti", 1.552, 2.432, 21.477], ["Ti", 8.386, 3.405, 21.466], ["Ti", 5.495, 4.376, 21.442], ["Ti", 2.607, 5.36, 21.466], ["Ti", 9.44, 6.317, 21.476], ["Ti", 6.542, 7.282, 21.514], ["Ti", 3.657, 8.267, 21.498], ["Ti", 0.757, 9.224, 21.48], ["Ti", 7.342, 0.485, 21.512], ["C", 3.54, 3.402, 21.471], ["C", 0.621, 4.375, 21.457], ["C", 7.459, 5.337, 21.549], ["C", 4.584, 6.313, 21.517], ["C", 1.678, 7.291, 21.446], ["C", 8.51, 8.263, 21.513], ["C", 5.628, 9.245, 21.552], ["C", 2.496, 0.488, 21.468], ["C", 9.304, 1.462, 21.483], ["C", 6.418, 2.44, 21.571], ["Ti", 3.419, 3.432, 23.548], ["Ti", 0.67, 4.391, 23.529], ["Ti", 7.522, 5.369, 23.619], ["Ti", 4.5, 6.369, 23.599], ["Ti", 1.676, 7.294, 23.525], ["Ti", 8.567, 8.227, 23.585], ["Ti", 5.613, 9.22, 23.62], ["Ti", 2.443, 0.464, 23.557], ["Ti", 9.388, 1.421, 23.556], ["Ti", 6.465, 2.434, 23.643], ["C", 2.572, 5.315, 23.619], ["C", 9.472, 6.336, 23.756], ["C", 6.549, 7.289, 23.915], ["C", 3.607, 8.222, 23.701], ["C", 0.806, 9.266, 23.645], ["C", 7.369, 0.472, 23.976], ["C", 4.492, 1.482, 24.239], ["C", 1.568, 2.437, 23.607], ["C", 8.406, 3.403, 24.104], ["C", 5.429, 4.353, 24.315], ["Ru", 1.105, 9.55, 25.727], ["Ru", 1.61, 2.472, 25.659], ["Ru", 2.394, 5.136, 25.692], ["Ru", 3.131, 7.722, 25.787], ["Ru", 3.568, 0.529, 25.887], ["Ru", 4.37, 3.085, 25.794], ["Ru", 5.021, 5.665, 25.96], ["Ru", 5.703, 8.228, 25.937], ["Ru", 6.092, 1.081, 25.744], ["Ru", 6.898, 3.855, 25.776], ["Ru", 7.543, 6.512, 25.869], ["Ru", 8.224, 9.099, 25.943], ["Ru", 8.686, 1.923, 25.894], ["Ru", 9.422, 4.432, 25.883], ["Ru", 0.403, 6.97, 25.83], ["Ru", 1.573, 8.106, 27.9], ["Ru", 2.023, 0.978, 27.902], ["Ru", 2.775, 3.562, 27.855], ["Ru", 3.455, 6.155, 27.924], ["Ru", 4.173, 8.746, 27.963], ["Ru", 4.649, 1.619, 27.987], ["Ru", 5.382, 4.185, 28.014], ["Ru", 6.095, 6.782, 28.029], ["Ru", 6.778, 9.402, 28.026], ["Ru", 7.233, 2.279, 28.009], ["Ru", 7.98, 4.887, 28.009], ["Ru", 8.699, 7.48, 27.991], ["Ru", 9.173, 0.352, 27.944], ["Ru", 0.162, 2.932, 27.901], ["Ru", 0.88, 5.514, 27.903], ["Ru", 1.191, 9.617, 30.075], ["Ru", 1.653, 2.491, 30.072], ["Ru", 2.365, 5.068, 30.08], ["Ru", 3.069, 7.663, 30.077], ["Ru", 3.531, 0.538, 30.096], ["Ru", 4.244, 3.131, 30.109], ["Ru", 4.96, 5.721, 30.111], ["Ru", 5.678, 8.315, 30.114], ["Ru", 6.149, 1.191, 30.11], ["Ru", 6.876, 3.784, 30.111], ["Ru", 7.592, 6.382, 30.12], ["Ru", 8.31, 8.981, 30.108], ["Ru", 8.775, 1.845, 30.091], ["Ru", 9.495, 4.433, 30.09], ["Ru", 0.48, 7.025, 30.087]]}, "run_times": ["r²SCAN relaxation of a bulk crystal, in our DFT code (2 atoms): 7 s on 8 vCPUs (AMD EPYC).", "r²SCAN relaxation of a bulk crystal, in our DFT code (2 atoms): 9 s on 16 vCPUs (Intel Xeon Platinum 8488C).", "r²SCAN relaxation of the bulk crystals on their common plane lattice, in our DFT code (2 atoms): 46 s on 16 vCPUs (AMD EPYC).", "search for the stack's forms with the learned potentials PET-MAD-XS and PET-MAD, 2 runs (230 atoms): 1,281 to 1,299 s each on 16 vCPUs (Intel Xeon).", "r²SCAN relaxation of the stack, in our DFT code, 5 runs (228 to 230 atoms): 844 to 3,707 s each on 32 vCPUs (AMD EPYC, Intel Xeon).", "r²SCAN single point of a strained bulk crystal, in our DFT code (2 atoms): 37 s on 16 vCPUs (AMD EPYC).", "r²SCAN single point, in our DFT code, 3 runs (75 to 230 atoms): 44 to 133 s each on one H100.", "r²SCAN relaxation of one of the parted halves, in our DFT code (155 atoms): 34 s on one H100.", "PBEsol relaxation of a bulk crystal, in our DFT code (2 atoms): 10 s on 8 vCPUs (AMD EPYC).", "PBEsol single point, in our DFT code, 3 runs (75 to 230 atoms): 34 to 74 s each on one H100.", "RPBE relaxation of a bulk crystal, in our DFT code (2 atoms): 7 s on 8 vCPUs (AMD EPYC).", "RPBE single point, in our DFT code, 3 runs (75 to 230 atoms): 26 to 76 s each on one H100.", "r²SCAN relaxation of one of the parted halves, in our DFT code (75 atoms): 255 s on 16 vCPUs (Intel Xeon).", "r²SCAN single point, in our DFT code, in which at least one calculation stopped for want of memory: 600 s on 16 vCPUs (Intel Xeon).", "PBEsol single point, in our DFT code, in which at least one calculation stopped for want of memory: 342 s on 16 vCPUs (Intel Xeon).", "RPBE single point, in our DFT code, in which at least one calculation stopped for want of memory: 624 s on 16 vCPUs (Intel Xeon).", "r²SCAN transmission in our DFT code (395 atoms): 239 s on one H100.", "PBEsol transmission in our DFT code (395 atoms): 209 s on one H100.", "LAK transmission in our DFT code (395 atoms): 297 s on one H100."]}